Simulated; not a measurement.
{"formula": "CsK(OH)I", "space_group": "P2_1/m", "property": "spin–orbit splittings at the band edges", "method": {"name": "r²SCAN with spin–orbit coupling", "program": "dft", "known_error": "In our tests on 11 semiconductors with no atom heavier than tellurium, r²SCAN's split-off energies were typically 5% under the measured ones (in Carrier and Wei, arXiv:cond-mat/0403409), while its gaps are usually too narrow, and its spin splittings have had only one test against measurement (Sakano et al., arXiv:1205.3005)."}, "notes": ["The bands, and so the gap, were made self-consistent with spin–orbit coupling, with no atom moved.", "The crystal has an inversion, which with time reversal keeps every level twofold, so no band's spins are split.", "The remaining notes are on the crystal's structure and ground state.", "The gap in r²SCAN+rVV10 is typically 20 to 30% too narrow, by our tests.", "With spin–orbit coupling a gap in r²SCAN+rVV10 is usually too narrow, so it needn't be nearer the real one than the gap without."], "structure": {"cell": {"a": 7.391, "b": 4.462, "c": 9.351, "beta": 108.88}, "sites": [["Cs", "2e", 0.2006, 0.25, 0.3758], ["K", "2e", 0.1911, 0.25, 0.9739], ["O", "2e", 0.8277, 0.25, 0.8496], ["H", "2e", 0.6899, 0.25, 0.821], ["I", "2e", 0.6578, 0.25, 0.2652]], "relaxed_in": "r²SCAN+rVV10", "starting_structure": "a calculated one from the Open Quantum Materials Database"}, "values": {"r²SCAN_gap_without_the_coupling_eV": 4.08, "r²SCAN_gap_with_the_coupling_eV": 3.97, "valence_top_at": "Γ", "conduction_bottom_at": "Γ", "valence_spin_splitting_meV": 0, "valence_spin_splitting_coefficient_α_eV_Å": 0, "conduction_spin_splitting_meV": 0, "conduction_spin_splitting_coefficient_α_eV_Å": 0}, "ground_state": {"method": "r²SCAN+rVV10", "program": "dft", "energy_above_hull_meV_per_atom": 40, "magnetic_order": "none"}, "notes_on_the_results": {"notes": ["Without the coupling, neither edge is a threefold level that lies clear of the other bands, so no split-off energy is given."]}, "run_times": {"this_property": ["r²SCAN single point, 2 runs (10 atoms): 10 s (36 k-points) and 27 s (140 k-points) on 4 vCPUs (Intel Xeon).", "r²SCAN single point with band energies (10 atoms, 36 k-points, bands at 83 k-points): 12 s on 16 vCPUs (Intel Xeon).", "r²SCAN single point with band energies (10 atoms, 36 k-points, bands at 20 k-points): 17 s on 4 vCPUs (Intel Xeon).", "r²SCAN+SOC single point with band energies (10 atoms, 36 k-points, with a search for the band edges over many further k-points): 19 s on 16 vCPUs (Intel Xeon).", "Together these used 12 vCPU-minutes."]}}